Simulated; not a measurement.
{"formula": "DyVO4", "space_group": "I4_1/amd", "property": "an insulator's quasiparticle gap, as photoemission measures it", "method": {"name": "G₀W₀, starting from the crystal as relaxed in r²SCAN", "program": "dft", "settings": {"start": "PBE"}, "as_run": ["G₀W₀ from PBE, by the DFT code, on the structure that r²SCAN relaxed in the DFT code, with the screening's full dependence on frequency and without spin–orbit coupling or phonons."], "by_quantity": ["band gap, least direct gap: G₀W₀ from PBE"], "in_general": "One step of many-body perturbation theory corrects a starting functional's band edges for screened exchange and correlation. Excitons, phonons and spin–orbit coupling, which usually lower absorption edges, are left out. Started from r²SCAN it averaged 0.1 eV above 24 simple solids' measured gaps, and started from HSE06 0.3, scattering by 0.2. Those tests extrapolated the basis, where this calculation takes the DFT code's correction for it, and their errors needn't hold where compact d or f levels form a band edge. The DFT code calculates the quasiparticle levels. Our own scripts extrapolate them in k-points, apply the DFT code's correction for the incomplete basis, interpolate the corrections onto the crystal's denser bands, and for heavy atoms may estimate spin–orbit coupling from its effect in r²SCAN.", "caveats": ["One step of GW depends on its start. From PBE it usually leaves gaps too narrow, most with shallow filled d levels, or where it more than doubles PBE's gap.", "Our PAW files hold the 4f electrons of Dy in the core, as those of a trivalent ion, so its 4f moments and levels are left out unless a method treats that shell by name."]}, "notes": ["G₀W₀ from PBE, by the DFT code, on the structure that r²SCAN relaxed in the DFT code, with the screening's full dependence on frequency and without spin–orbit coupling or phonons."], "caution": "Some of these results are doubtful; see the notes after them.", "structure": {"origin_choice": 2, "cell": {"a": 7.121, "c": 6.269}, "sites": [["Dy", "4a", 0, 0.75, 0.125], ["V", "4b", 0, 0.25, 0.375], ["O", "16h", 0, 0.066, 0.2007]], "relaxed_in": "r²SCAN", "starting_structure": "a measured one from the Crystallography Open Database"}, "values": {"band_gap_by_G₀W₀_from_PBE_in_eV": 4.93, "least_direct_gap_by_G₀W₀_from_PBE_in_eV": 4.93, "excess_of_the_least_direct_gap_over_the_band_gap_by_G₀W₀_from_PBE_in_eV": 0}, "notes_on_the_results": {"notes": ["Band gap by G₀W₀: 4.93 eV, direct, at Γ. Other k-points, in another valley or along a flat band, lie so near an edge in energy that whether the gap is direct is too close to tell. Taken at face value, the valence band is 0.01 eV lower at a point near k = (0, 0, 0.25) than at Γ. Here k is in the reciprocal axes of the conventional cell.", "In PBE, G₀W₀'s two edge states lie 2.98 eV apart. With bare exact exchange in place of PBE's exchange and correlation they would lie 15.4 eV apart, so screening takes back 10.5 eV. The quasiparticles' weights Z are 0.74 at the top and 0.76 at the bottom.", "Convergence: 64 k-points, with the screening and the empty bands cut off at 100 eV, give an unconverged 5.20 eV between the final edge states. Extrapolating the mesh, from 32 and 64 points, changes that by −0.01 eV. The DFT code's own correction for the incomplete basis, taken from two further runs on that finer mesh, one without it and one with it and with the program's own choice of bands and screening cutoff, changes those states' separation by −0.26 eV. The numerical error is about ±0.25 eV, mostly from the basis. That error's share from the basis isn't measured for this crystal, but is taken as 40% of the correction, and at least 0.25 eV.", "The compact d levels of V converge very slowly with the basis in GW, so where they form a band edge, the gap rests on the DFT code's correction for that basis, and may be off by a few tenths of an eV. But its accuracy isn't established for V, where the error may be larger. The 4f electrons of Dy are held in the core, so this is the gap between the other bands, and any 4f level inside it is missed."], "on_the_method": {"caveats": ["The compact d levels of V converge very slowly with the basis in GW, so where they form a band edge, the gap rests on the DFT code's correction for that basis, and may be off by a few tenths of an eV. But its accuracy isn't established for V, where the error may be larger.", "The numerical error is about ±0.25 eV, mostly from the basis. That error's share from the basis isn't measured for this crystal, but is taken as 40% of the correction, and at least 0.25 eV."], "uncertainty_of_the_calculation": {"band gap": "0.25 eV"}}}, "run_times": {"this_calculation": ["G₀W₀@PBE quasiparticle energies with their ground state (12 atoms, 32 k-points, 409 bands, 100 eV screening cutoff): 5.8 min on 4 vCPUs (Intel Xeon).", "G₀W₀@PBE quasiparticle energies with their ground state (12 atoms, 4×4×4 k-mesh, 409 bands, 100 eV screening cutoff): 3.3 min on 16 vCPUs (AMD EPYC).", "G₀W₀@PBE quasiparticle energies without the basis correction, with their ground state (12 atoms, 4×4×4 k-mesh, 409 bands, 100 eV screening cutoff): 77 s on 4 vCPUs (Intel Xeon).", "G₀W₀@PBE quasiparticle energies with the basis correction, with their ground state (12 atoms, 4×4×4 k-mesh, 299 bands, 100 eV screening cutoff): 85 s on 4 vCPUs (Intel Xeon).", "r²SCAN single point with band energies (12 atoms, 4×4×4 k-mesh, bands at 10 k-points): 3 s on 4 vCPUs (AMD EPYC).", "Together these used 87 vCPU-minutes."]}}